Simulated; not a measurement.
{"formula": "Sc3P2S", "space_group": "P-3m1", "property": "electric field gradients and quadrupole couplings", "method": {"name": "r²SCAN", "program": "dft", "known_error": "In our tests on 74 crystals, 83 quadrupole couplings of various elements lay typically 10% from the measured ones, and within 25% four times in five, though small ones can be far off."}, "notes": ["The gradients are for atoms at rest. Vzz is the tensor's principal value of largest size. A coupling is the size of eQVzz/h, for the isotope's tabulated quadrupole moment Q (Stone, IAEA, INDC(NDS)-0833, 2021). A site's number counts its element's sites in the structure's order."], "caution": "Some of these results are doubtful; see the notes after them.", "structure": {"cell": {"a": 3.737, "c": 9.17}, "sites": [["Sc", "1a", 0, 0, 0], ["Sc", "2d", "1/3", "2/3", 0.3247], ["P", "2d", "1/3", "2/3", 0.832], ["S", "1b", 0, 0, 0.5]], "relaxed_in": "r²SCAN", "starting_structure": "a calculated one from the Open Quantum Materials Database"}, "values": {"sites": {"Sc1": {"Vzz_1e21_V_per_m2": -0.07, "asymmetry": 0.0, "Vzz_axis": "along c", "isotope": "45Sc", "quadrupole_coupling_size_MHz": 0.359, "highest_NQR_line_MHz": 0.077}, "Sc2": {"Vzz_1e21_V_per_m2": 0.4, "asymmetry": 0.0, "Vzz_axis": "along c", "isotope": "45Sc", "quadrupole_coupling_size_MHz": 2.11, "highest_NQR_line_MHz": 0.452}, "P": {"Vzz_1e21_V_per_m2": 0.3, "asymmetry": 0.0}, "S": {"Vzz_1e21_V_per_m2": -0.55, "asymmetry": 0.0, "isotope": "33S", "quadrupole_coupling_size_MHz": 0.922, "highest_NQR_line_MHz": 0.461}}}, "ground_state": {"method": "r²SCAN", "program": "dft", "energy_above_hull_meV_per_atom": 11, "magnetic_order": "none"}, "notes_on_the_results": {"notes": ["At P and S, a coarser mesh of k-points may change the gradient by up to a quarter, or by 0.04 × 10²¹ V/m² where it is small.", "The remaining notes are on the crystal's structure and ground state.", "The crystal lies 11 meV per atom above another structure of this formula, one from OQMD in space group Immm."]}, "run_times": {"this_property": ["r²SCAN single point with electric field gradients (6 atoms, 3,888 k-points): 10 s on 16 vCPUs (AMD EPYC).", "r²SCAN single point with electric field gradients (6 atoms, 2,023 k-points): 12 s on 4 vCPUs (AMD EPYC).", "Together these used 3.5 vCPU-minutes."]}}